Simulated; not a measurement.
{"formula": "Li3RhH6", "space_group": "Pnma", "property": "lattice thermal conductivity", "of": {"temperature_K": 300}, "method": {"name": "harmonic phonons by finite displacements in r²SCAN", "program": "Our DFT code for the forces and phonopy 4.13 for the interpolation, with our own scripts for the force constants and sums", "known_error": "In our tests of r²SCAN, 11 of 136 crystals with a measured structure had an imaginary mode, and in 7 crystals whose lowest mode was at 20i to 73i cm⁻¹, VASP's lay within 9 cm⁻¹ of it."}, "notes": ["The remaining notes are on the crystal's structure and ground state.", "The gap in r²SCAN is typically 20 to 30% too narrow, by our tests."], "caution": "Some of these results are doubtful; see the notes after them.", "values": {"conductivity_W_per_m_K": null}, "structure": {"cell": {"a": 8.43, "b": 4.729, "c": 8.467}, "sites": [["Li", "4c", 0.0427, 0.25, 0.1299], ["Li", "4c", 0.2236, 0.25, 0.7479], ["Li", "4c", 0.3995, 0.25, 0.0229], ["Rh", "4c", 0.2258, 0.25, 0.3967], ["H", "4c", 0.1171, 0.25, 0.5578], ["H", "4c", 0.3286, 0.25, 0.2345], ["H", "8d", 0.106, 0.0079, 0.3244], ["H", "8d", 0.1546, 0.5037, 0.9665]], "relaxed_in": "r²SCAN", "starting_structure": "a calculated one from the Materials Project"}, "ground_state": {"method": "r²SCAN", "program": "our DFT code", "energy_above_hull_meV_per_atom": 0, "magnetic_order": "none"}, "notes_on_the_results": {"notes": ["No conductivity was calculated, since the Boltzmann equation needs every phonon to be real.", "There are imaginary modes at 4 of the 8 wavevectors that were calculated. The lowest calculated mode is 194i cm⁻¹ at Γ. It has 86% of its kinetic energy on H and 11% on Li. H moves furthest. So the crystal would distort at 0 K, unless zero-point motion prevents it. Heat can make such a structure stable, which harmonic phonons can't show."]}, "run_times": {"this_property": ["Our DFT code, r²SCAN single point (40 atoms, 64 k-points): 17 s on 4 vCPUs (AMD EPYC).", "Our DFT code, r²SCAN single point, 150 runs: from 10 s (40 atoms, 64 k-points) to 37 s (80 atoms, 32 k-points) on 16 vCPUs, summing to 49 min.", "Our DFT code, r²SCAN DFPT permittivity and Born charges with their ground state (40 atoms, 24 k-points, further k-points of its own for the field's response): 32 s on 16 vCPUs (AMD EPYC).", "phonopy, phonon spectrum and thermal properties from given force constants (40 atoms): 16 s on 4 vCPUs (AMD EPYC).", "phonopy, phonon density of states from given force constants (40 atoms): 5 s on 4 vCPUs (AMD EPYC).", "Together these used 13 vCPU-hours."]}}